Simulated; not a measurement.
{"formula": "Pd2AuGa", "space_group": "Fmmm", "property": "electric field gradients and quadrupole couplings", "method": {"name": "r²SCAN", "program": "our DFT code", "known_error": "These runs use's own PAW data, which differ from the ground state's."}, "notes": ["The gradients are for atoms at rest. Vzz is the tensor's principal value of largest size. A coupling is the size of eQVzz/h, for the isotope's tabulated quadrupole moment Q (Stone, IAEA, INDC(NDS)-0833, 2021). A site's number counts its element's sites in the structure's order.", "Spin–orbit coupling is left out, which can move the gradients at and beside Au. In our tests it moved some heavy elements' by next to nothing, and Bi's in Bi₂Se₃ by over half."], "caution": "Some of these results are doubtful; see the notes after them.", "values": {"sites": {"Pd1": {"Vzz_1e21_V_per_m2": -7.01, "asymmetry": 0.19, "isotope": "105Pd", "quadrupole_coupling_size_MHz": 112, "highest_NQR_line_MHz": 33.3}, "Pd2": {"Vzz_1e21_V_per_m2": -6.03, "asymmetry": 0.41, "isotope": "105Pd", "quadrupole_coupling_size_MHz": 96.3, "highest_NQR_line_MHz": 28.0}, "Au": {"Vzz_1e21_V_per_m2": -15.4, "asymmetry": 0.04, "Vzz_axis": "along a", "isotope": "197Au", "quadrupole_coupling_size_MHz": 203, "highest_NQR_line_MHz": 102}, "Ga": {"Vzz_1e21_V_per_m2": 2.01, "asymmetry": 0.55, "isotope": "69Ga", "quadrupole_coupling_size_MHz": 8.3, "highest_NQR_line_MHz": 4.36}}}, "structure": {"cell": {"a": 7.553, "b": 7.97, "c": 8.162}, "sites": [["Pd", "8f", 0.25, 0.25, 0.25], ["Pd", "8g", 0.2071, 0, 0], ["Au", "8h", 0, 0.2881, 0], ["Ga", "8i", 0, 0, 0.2483]], "relaxed_in": "r²SCAN", "starting_structure": "a calculated one from the Alexandria database"}, "ground_state": {"method": "r²SCAN", "program": "our DFT code", "energy_above_hull_meV_per_atom": 38, "magnetic_order": "none"}, "notes_on_the_results": {"notes": ["By Löwdin's projections in our DFT code, Au's d orbitals hold 9.65 electrons, and dxy + dx²−y² − (dxz + dyz)/2 − dz² is −0.04, with z along the axis of Vzz. These counts move charge from anions to cations, so they compare only between sites with like neighbours, and to about 0.03 electron. A positive imbalance makes Vzz more positive, but uneven p orbitals, which aren't counted, often outweigh it.", "The gradient at Pd1 and Pd2 is what is left of large parts that cancel. In our repeats of gradients over 0.3 × 10²¹ V/m² that passed our other checks, our DFT code's and VASP's sizes differed by over a quarter at 3 of 36 sites of Pd.", "The gradient at Au is less sure than the known error says. Those of linear gold(I) were 11 to 38% too small, and those of square-planar gold(III) up to 1.9 mm/s off, most of all where the measured one is near zero.", "At Pd1, Pd2 and Ga, a coarser mesh of k-points may change the gradient by up to a quarter, or by 0.04 × 10²¹ V/m² where it is small."]}, "run_times": {"this_property": ["Our DFT code, r²SCAN single point with electric field gradients (8 atoms, 15×15×15 k-mesh): 54 s on 4 vCPUs (AMD EPYC).", "Our DFT code, r²SCAN single point with electric field gradients on a coarser k-mesh as a check (8 atoms, 12×12×12 k-mesh): 92 s on 4 vCPUs (Intel Xeon).", "Our DFT code, r²SCAN single point (8 atoms, 9×9×9 k-mesh): 28 s on 4 vCPUs (AMD EPYC).", "Together these used 12 vCPU-minutes."]}}